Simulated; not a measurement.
{"formula": "AgCu2AsS4", "space_group": "I-42m", "property": "point defect", "of": {"defect": "F on S's site"}, "method": {"name": "HSE06 supercell at one k-point, with the atoms held where r²SCAN left them after a search in PBEsol, and corrected for its size", "program": "VASP 6.6.1, with our DFT code for the band gap and the permittivities, our DFT code for the step to the valence-band top, and pydefect 0.10.1 for the correction", "known_error": "Twenty donors' levels were 0.13 eV from measured ones on average, but the eight deeper than 0.1 eV were 0.3 off and the worst 1.2. Any check of this hybrid's levels against measurement, here or in the notes, used r²SCAN's step from the supercell's highest filled level to the valence-band top. None was repeated with the hybrid's own step, which is used here. That step is calculated in our DFT code, and is taken to be the same in VASP."}, "notes": ["Only the nearest neighbours are listed, so longer bonds may be left out.", "The remaining notes are on the crystal's structure and ground state.", "r²SCAN puts Cu's and Ag's filled d levels too high, so such a compound's gap is typically 0.6 to 1.1 eV too narrow, and can close."], "caution": "Some of these results are doubtful; see the notes after them.", "structure": {"cell": {"a": 5.53, "c": 10.172}, "sites": [["Ag", "2a", 0, 0, 0], ["Cu", "4d", 0, 0.5, 0.25], ["As", "2b", 0, 0, 0.5], ["S", "8i", 0.2265, 0.2265, 0.3661]], "relaxed_in": "r²SCAN", "starting_structure": "a calculated one from the Alexandria database"}, "values": {"host_band_gap_eV": 1.2, "stable_charges": [0, -1], "transition_levels": [{"charges": "0/-1", "above_valence_band_eV": null, "below_conduction_band_eV": null}]}, "ground_state": {"method": "r²SCAN", "program": "our DFT code", "energy_above_hull_meV_per_atom": 21, "magnetic_order": "none"}, "notes_on_the_results": {"notes": ["Charges from +1 to −1 were calculated, in a supercell of 48 atoms whose images lie 10.1 Å apart. There, at one mean-value k-point, away from Γ, VASP relaxed eleven defect structures with PBEsol, and then, with r²SCAN, the best at each charge that the defect held. A relaxation stops, often at its first step in the second functional, once it is predicted to gain under 4 meV more in the first or 8 meV in the second, and that gain is counted. One that runs out of steps may have up to 50 meV left. The size correction (after Kumagai and Oba) uses a static permittivity of 12.1 to 13.4 by axis, from our DFT code's perturbation theory with r²SCAN. That functional gives this crystal a direct gap of only 0.41 eV, so the permittivity is a rough one, from a coarse k-mesh that avoids the points of high symmetry.", "VASP then ran HSE06 on three of the defect's structures and on the perfect cell, with the atoms held. Those are the states that were stable in r²SCAN or might become so, and the hybrid hasn't tested any other charge. The valence-band top is the perfect cell's highest level, moved by HSE06's own step from its k-point to the true top, and the gap of 1.2 eV is HSE06's by our DFT code. The step from the perfect cell's highest filled level to the valence-band top is 0.33 eV, by two HSE06 runs in our DFT code on r²SCAN's structures: the perfect supercell at its one k-point, and the crystal's own cell on a k-mesh. Having only one k-point shifts that level, usually downwards through the exact exchange, and counting the step from it cancels that error.", "A carrier is widely spread in the hybrid. In so small a cell its exchange with itself and the size correction then make its level too deep, so that isn't settled. In our tests such acceptors came out 0.15 to 0.35 eV deeper than measured.", "As the Fermi level rises through the gap, the defect's charge goes from 0 to −1. (0/−1) isn't settled, and came out 0.20 eV above the valence-band top and 1.00 eV below the conduction-band bottom. No positive state was found to be stable in the gap.", "At a charge of 0, with one unpaired electron, it has 2 Cu at 2.15 Å and 1 Ag at 2.40 Å, where S had 1 As at 2.23 Å, 2 Cu at 2.29 Å and 1 Ag at 2.54 Å (of which 1 As is now 2.74 Å away), and lies 0.7 Å off the site. At a charge of −1, it has 2 Cu at 2.14 Å and 1 Ag at 2.38 Å, where S had 1 As at 2.23 Å, 2 Cu at 2.29 Å and 1 Ag at 2.54 Å (of which 1 As is now 2.77 Å away), and lies 0.8 Å off the site.", "At a charge of 0 a carrier has a wide orbital, which in so small a cell gains up to 0.14 eV too much by exchange with itself, so it may be bound that much less."]}, "run_times": {"this_property": ["Our DFT code, r²SCAN single point (8 atoms, 75 k-points): 4 s on 4 vCPUs (AMD EPYC 9R45).", "Our DFT code, HSE06 single point with band energies (8 atoms, 5×5×5 k-mesh, bands at 1 k-point): 59 s on 16 vCPUs (AMD EPYC).", "Our DFT code, r²SCAN single point with band energies (8 atoms, 147 k-points, bands at 4 k-points): 10 s on 4 vCPUs (AMD EPYC).", "Our DFT code, r²SCAN DFPT permittivity and Born charges with their ground state (8 atoms, 75 k-points): 13 min on 4 vCPUs (Intel Xeon Platinum 8488C).", "Our DFT code, r²SCAN DFPT Γ-point phonons with their ground state (8 atoms, 75 k-points): 22 min on 4 vCPUs (Intel Xeon 6975P-C).", "pydefect, finite-size charge corrections, 11 runs: 2 s each on 4 vCPUs, summing to 22 s.", "Our DFT code, HSE06 single point of the perfect supercell for the step to the valence-band top (48 atoms, 1 k-point): 15 s on 16 vCPUs (Intel Xeon).", "Our DFT code, HSE06 single point with band edges for the step to the valence-band top (8 atoms, 125 k-points): 21 s on 16 vCPUs (Intel Xeon).", "Its runs, timed or not, include those on the perfect crystal, and the semilocal search for the defect's structures."]}}